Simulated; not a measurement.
{"formula": "V4PtGa", "space_group": "Cmc2_1", "property": "plasma frequency and Fermi velocity", "method": {"name": "r²SCAN", "program": "The DFT code and BoltzTraP2 26.3.1", "known_error": "In our tests on 28 metals, its plasma frequencies missed the measured ones by 13% in the median and were mostly too high, most of all in the magnets Fe and FeSn, at 1.7 and 2.6 times the measured."}, "notes": ["BoltzTraP2 interpolated the bands from 220 irreducible k-points. The sums over the Fermi surface are at 300 K, without spin–orbit coupling. The plasma frequency is Drude's, unscreened. All electrons are taken to have one mean free path λ, which isn't calculated. Correlations that make electrons heavier are left out."], "structure": {"cell": {"a": 3.107, "b": 12.704, "c": 8.34}, "sites": [["V", "4a", 0, 0.007, 0], ["V", "4a", 0, 0.1678, 0.2278], ["V", "4a", 0, 0.3345, 0.491], ["V", "4a", 0, 0.4886, 0.7406], ["Pt", "4a", 0, 0.1604, 0.7392], ["Ga", "4a", 0, 0.3371, 0.9825]], "relaxed_in": "r²SCAN", "starting_structure": "a calculated one from the Alexandria database"}, "values": {"plasma_frequency_eV": 2.38, "rms_fermi_velocity_1e5_m_per_s": 2.15, "resistivity_times_mean_free_path_1e-16_ohm_m2": 20.0, "lowest_plasma_frequency_eV": 1.42, "highest_plasma_frequency_eV": 3.42, "resistivity_times_mean_free_path_along_best_axis_1e-16_ohm_m2": 10.2, "resistivity_times_mean_free_path_along_worst_axis_1e-16_ohm_m2": 48.5}, "ground_state": {"method": "r²SCAN", "program": "dft", "energy_above_hull_meV_per_atom": 99, "magnetic_order": "none"}, "notes_on_the_results": {"notes": ["The plasma frequency is 3.42 eV along a, 1.82 along c and 1.42 along b, with a root mean square of 2.38. On their own k-mesh, these sums have 0.65 states per eV and atom at the Fermi level.", "The resistivity times λ is 10.2 × 10⁻¹⁶ Ω m² along a, 32.2 along c and 48.5 along b, with a harmonic mean of 20.0."]}, "run_times": {"this_property": ["r²SCAN single point with band energies, 3 runs (12 atoms, 270 k-points): from 10 s (bands at 96 k-points) to 22 s (bands at 320 k-points) on 16 vCPUs (AMD EPYC), summing to 46 s.", "BoltzTraP2, band interpolation and Boltzmann transport, 2 runs (12 atoms): 4 s (9 bands, 96 irreducible k-points) and 4 s (10 bands, 220 irreducible k-points) on 4 vCPUs (Intel Xeon).", "Together these used 13 vCPU-minutes."]}}